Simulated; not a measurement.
{"material": "amorphous SiO₂/largely crystalline HfO₂ with an oxide layer of 75% Ti and 25% Hg", "family": "dipole layers between amorphous silica and largely crystalline hafnia", "design": {"dopant": "Ti", "codopant": "Hg", "share": 25}, "added_cations_1e14_per_cm2": {"Hg": 1.81, "Ti": 5.44}, "method": "Learned potentials made this structure. NEP89 quenched the two films, and PET-MAD relaxed them, and then, with every mass set to 25 u, melted the middle of the stack at 5000 K, held it at 3200 K for 4.5 ps, cooled it to 1400 K in 9 ps and then to 100 K, and relaxed it. r²SCAN at 500 eV (PAW, Γ point, dipole correction) then relaxed it for up to 12 steps, towards 0.12 eV/Å. Atoms tagged 0 stayed where the potentials put them, and those tagged 2 moved as one body. The undoped stacks' and crystalline oxides' values were calculated beforehand in the DFT code, with the same PAW files. A threshold shift is the vacuum step of a blank, which is the same stack with a layer of HfO₂, less this stack's.", "check_against_measurements": "This method missed its check: for six elements, differences between mean shifts were 0.32 V off, where 0.25 was allowed and predicting no change gives 0.44. That supports a large change's direction, and not its size. The other quantities are unchecked. No measured shift was compared for Hg. Measured with Ti alone, in other stacks: about +0.25 V for 1 nm of its oxide (Maeng et al., Applied Physics Letters 96, 082905, 2010).", "limits": "There is no silicon channel, gate metal or fixed charge, and the layer was put at the interface by hand. The potentials have no explicit long-range electrostatics. PET-MAD's energies favour large dipoles more than r²SCAN's do, so it probably exaggerates differences between layers. The slab's free faces can set its gap. The melt's height is fixed by an assumed volume for each oxide, which the added thickness mostly repeats.", "note": "This is one small glass. Its step scatters from glass to glass by 0.6 to 1.2 V, depending on the layer, so only the mean of many is a prediction. A state's shares are as the DFT code divides it among the atoms, and another division would give other shares.", "zero_of_the_shifts": "The blank only adds HfO₂ to HfO₂, which should shift nothing, yet its vacuum step lies 0.26 ± 0.05 V from that of the stack with no layer, for an unknown cause. So the zero of these shifts is unsure by about that much, and those from the blank were mostly more negative than the measured ones.", "threshold_shift_of_all_cells_V": {"mean": -0.39, "standard_error": 0.068, "cells": 112, "mean_from_the_stack_with_no_layer": -0.12}, "r2SCAN": {"vacuum_step_hafnia_less_silica_eV": -1.39, "slab_gap_eV": 3.17, "highest_filled_state_shares": {"O": 0.96, "Si": 0.0, "Hf": 0.04, "Ti": 0.0, "Hg": 0.0}, "lowest_empty_state_shares": {"O": 0.52, "Si": 0.0, "Hf": 0.1, "Ti": 0.37, "Hg": 0.01}, "threshold_shift_V": 0.616, "largest_force_left_eV_per_angstrom": 1.436, "dopants": {"Hg": {"effective_coordination_number": 1.01, "oxygen_bond_angstrom": 2.088, "share_of_its_oxygens_on_Si": 0.0, "share_of_its_oxygens_on_Hf": 0.5}, "Ti": {"effective_coordination_number": 3.97, "oxygen_bond_angstrom": 1.842, "share_of_its_oxygens_on_Si": 0.36, "share_of_its_oxygens_on_Hf": 0.55}}, "Si_O_Si_bridges": 41, "oxygens_on_one_Si": 14, "O_O_bonds": 1}, "structure_from_the_learned_potentials": {"cell_angstrom": [10.5, 10.5, 29.0], "elements": "O O O O O O Si O O O O Si O Si O O O O O O Si Si O O O Si O O Si Si O O Si O O O Si Si O O O Si O Si O Si O O O O O Si Si Si O O Si Si O Si O Si O Si O O O Si O O O Si O O O Hf O O O Hf Hf Hf O O O Hf Hf O O O O O O O O O O O Hf O O Hf O Hf O Hf O O Hf Hf O O Hf O O Hf Hf Hf O O O O O Hf Hf Hf O O O O O O Hf O O O Hf Hf O O Hf Hf O O O O O Ti O Hg O O O Ti O Ti Ti Ti O O Ti O O Hg O O", "tags": "1000110101101101010001000110101111010011010010111001100011011011001000101211222212112122121222211111122121122121211221122221211112122112111222121111111111111111111111", "positions_angstrom": [[9.892, 5.562, 12.537], [0.661, 9.747, 8.171], [6.392, 0.08, 5.907], [7.056, 6.276, 7.796], [9.917, 1.538, 11.774], [6.683, 4.36, 9.756], [3.548, 4.322, 8.418], [6.282, 2.079, 15.247], [1.014, 5.761, 5.548], [1.618, 9.279, 10.588], [2.972, 9.543, 12.801], [2.032, 4.522, 5.847], [3.208, 7.353, 11.413], [6.037, 8.843, 9.76], [0.21, 8.219, 6.053], [8.622, 2.267, 9.503], [8.786, 9.761, 6.896], [3.598, 5.418, 9.575], [6.623, 9.384, 8.321], [3.448, 2.837, 9.066], [7.683, 5.137, 8.727], [2.158, 8.474, 11.892], [4.848, 4.446, 7.449], [6.923, 8.059, 5.971], [3.56, 4.6, 5.196], [10.19, 6.488, 9.526], [5.171, 5.62, 11.64], [0.083, 6.417, 7.96], [1.545, 10.331, 9.4], [8.781, 2.547, 7.921], [5.093, 7.538, 9.639], [1.985, 5.273, 12.865], [2.718, 0.503, 13.476], [0.944, 7.913, 12.746], [0.452, 0.403, 5.793], [0.867, 3.562, 11.276], [10.4, 6.648, 6.35], [6.131, 1.59, 6.474], [0.891, 5.904, 10.412], [7.334, 8.338, 10.604], [1.228, 3.154, 5.398], [0.764, 5.08, 11.822], [7.602, 1.926, 7.033], [0.953, 1.858, 6.359], [9.893, 7.97, 10.079], [5.069, 4.354, 5.842], [8.787, 5.742, 9.742], [5.304, 9.989, 10.656], [7.18, 3.705, 12.949], [2.431, 1.623, 6.969], [10.278, 2.245, 7.414], [0.921, 1.978, 11.351], [8.729, 1.23, 10.721], [3.51, 1.493, 8.161], [5.62, 2.829, 5.522], [5.017, 1.381, 7.627], [6.955, 8.368, 14.862], [8.614, 10.112, 13.672], [8.871, 6.285, 5.863], [4.277, 6.486, 10.592], [1.019, 1.287, 9.88], [7.275, 6.494, 6.205], [6.984, 9.696, 13.778], [8.815, 8.935, 10.729], [2.263, 4.556, 7.459], [8.531, 4.134, 7.789], [8.978, 10.328, 9.953], [10.399, 9.663, 6.726], [6.222, 5.468, 5.45], [3.064, 0.186, 8.97], [9.092, 9.243, 12.316], [7.186, 9.444, 6.786], [2.709, 6.903, 15.823], [3.99, 10.235, 23.792], [6.988, 9.07, 19.638], [8.997, 8.193, 19.653], [9.226, 2.588, 21.791], [7.486, 7.795, 23.747], [7.492, 10.238, 23.795], [5.737, 3.836, 23.375], [5.764, 0.226, 19.529], [7.489, 1.177, 22.27], [8.943, 9.972, 18.57], [7.519, 1.242, 20.055], [3.988, 2.542, 23.742], [1.615, 0.596, 16.684], [3.992, 6.422, 22.269], [9.239, 0.058, 21.981], [8.677, 1.173, 14.021], [3.987, 4.985, 23.8], [2.258, 7.555, 18.45], [2.232, 2.582, 21.789], [0.492, 4.982, 23.804], [9.234, 7.836, 21.789], [5.741, 0.059, 21.977], [0.884, 5.315, 17.739], [3.962, 6.423, 20.19], [1.145, 2.355, 17.775], [0.859, 7.21, 16.913], [7.422, 1.071, 11.64], [3.457, 1.839, 16.562], [5.742, 9.087, 23.367], [5.735, 2.585, 21.786], [9.808, 7.213, 13.66], [7.487, 4.987, 23.804], [9.311, 1.403, 19.061], [9.535, 9.277, 14.715], [0.482, 2.54, 23.745], [9.236, 3.837, 23.379], [5.665, 7.51, 19.611], [5.741, 5.306, 21.985], [9.916, 0.853, 16.884], [7.489, 6.425, 22.274], [5.416, 7.892, 14.971], [3.805, 9.762, 16.275], [2.243, 9.084, 23.367], [0.493, 6.419, 22.272], [2.31, 2.079, 19.546], [0.455, 1.453, 20.188], [2.248, 7.831, 21.782], [7.482, 2.544, 23.747], [3.996, 7.793, 23.74], [9.241, 5.31, 21.992], [2.239, 9.027, 19.815], [3.989, 1.173, 22.267], [2.143, 5.707, 19.478], [0.46, 6.302, 20.24], [0.776, 9.21, 16.659], [0.325, 9.023, 20.067], [0.498, 7.79, 23.739], [3.939, 4.713, 14.778], [2.241, 5.304, 21.982], [9.24, 9.088, 23.372], [4.39, 9.168, 19.785], [2.252, 0.139, 18.616], [0.49, 10.231, 23.798], [0.034, 3.725, 16.805], [5.557, 0.745, 12.143], [4.075, 1.302, 20.174], [2.237, 0.056, 21.978], [0.488, 1.172, 22.272], [2.238, 3.836, 23.375], [5.116, 2.524, 11.496], [5.742, 7.834, 21.782], [0.24, 6.414, 15.186], [4.292, 0.87, 13.824], [9.074, 3.255, 18.356], [6.111, 4.056, 11.511], [7.526, 9.023, 16.252], [7.133, 3.903, 17.835], [1.726, 0.592, 14.706], [5.737, 0.748, 17.658], [1.331, 3.866, 15.319], [9.301, 9.521, 16.771], [9.518, 7.673, 17.727], [4.184, 7.966, 16.289], [7.778, 2.728, 14.459], [2.277, 5.254, 14.664], [5.134, 7.318, 17.679], [2.833, 3.906, 19.246], [4.83, 0.936, 16.062], [7.501, 6.651, 20.08], [7.869, 7.214, 14.216], [5.148, 4.404, 16.359], [2.118, 1.461, 12.291], [8.844, 3.63, 15.615]]}, "structure_after_r2SCAN": {"cell_angstrom": [10.5, 10.5, 29.0], "elements": "O O O O O O Si O O O O Si O Si O O O O O O Si Si O O O Si O O Si Si O O Si O O O Si Si O O O Si O Si O Si O O O O O Si Si Si O O Si Si O Si O Si O Si O O O Si O O O Si O O O Hf O O O Hf Hf Hf O O O Hf Hf O O O O O O O O O O O Hf O O Hf O Hf O Hf O O Hf Hf O O Hf O O Hf Hf Hf O O O O O Hf Hf Hf O O O O O O Hf O O O Hf Hf O O Hf Hf O O O O O Ti O Hg O O O Ti O Ti Ti Ti O O Ti O O Hg O O", "tags": "1000110101101101010001000110101111010011010010111001100011011011001000101211222212112122121222211111122121122121211221122221211112122112111222121111111111111111111111", "positions_angstrom": [[9.93, 5.463, 12.484], [0.661, 9.747, 8.171], [6.392, 0.08, 5.907], [7.056, 6.276, 7.796], [10.001, 1.525, 11.75], [6.656, 4.375, 9.734], [3.548, 4.322, 8.418], [6.277, 2.149, 15.052], [1.014, 5.761, 5.548], [1.562, 9.356, 10.617], [2.869, 9.481, 12.867], [2.032, 4.522, 5.847], [3.179, 7.395, 11.353], [6.044, 8.859, 9.75], [0.21, 8.219, 6.053], [8.637, 2.301, 9.514], [8.786, 9.761, 6.896], [3.597, 5.431, 9.568], [6.623, 9.384, 8.321], [3.448, 2.837, 9.066], [7.683, 5.137, 8.727], [2.104, 8.471, 11.856], [4.848, 4.446, 7.449], [6.923, 8.059, 5.971], [3.56, 4.6, 5.196], [10.178, 6.485, 9.509], [5.165, 5.673, 11.638], [0.083, 6.417, 7.96], [1.54, 10.348, 9.372], [8.781, 2.547, 7.921], [5.097, 7.562, 9.638], [2.073, 5.262, 12.754], [2.697, 0.512, 13.35], [0.887, 7.844, 12.665], [0.452, 0.403, 5.793], [0.936, 3.559, 11.185], [10.4, 6.648, 6.35], [6.131, 1.59, 6.474], [0.906, 5.926, 10.373], [7.337, 8.362, 10.613], [1.228, 3.154, 5.398], [0.818, 5.059, 11.746], [7.602, 1.926, 7.033], [0.953, 1.858, 6.359], [9.884, 7.967, 10.07], [5.069, 4.354, 5.842], [8.781, 5.736, 9.756], [5.335, 10.035, 10.634], [7.297, 3.79, 12.869], [2.431, 1.623, 6.969], [10.278, 2.245, 7.414], [0.977, 1.981, 11.242], [8.79, 1.254, 10.707], [3.51, 1.493, 8.161], [5.62, 2.829, 5.522], [5.017, 1.381, 7.627], [6.842, 8.392, 14.634], [8.586, 10.171, 13.583], [8.871, 6.285, 5.863], [4.266, 6.512, 10.568], [0.998, 1.323, 9.768], [7.275, 6.494, 6.205], [6.943, 9.785, 13.649], [8.819, 8.96, 10.687], [2.263, 4.556, 7.459], [8.531, 4.134, 7.789], [8.989, 10.352, 9.924], [10.399, 9.663, 6.726], [6.222, 5.468, 5.45], [3.064, 0.186, 8.97], [9.117, 9.264, 12.286], [7.186, 9.444, 6.786], [2.654, 6.964, 15.637], [3.809, 10.289, 23.636], [6.726, 9.237, 19.226], [9.152, 7.692, 19.521], [9.046, 2.643, 21.635], [7.306, 7.849, 23.591], [7.312, 10.292, 23.639], [5.557, 3.89, 23.219], [5.503, 0.43, 19.325], [7.308, 1.232, 22.114], [8.211, 9.525, 18.982], [7.252, 1.305, 19.914], [3.807, 2.596, 23.586], [1.762, 0.525, 16.482], [3.812, 6.477, 22.113], [9.059, 0.113, 21.825], [8.727, 1.21, 13.999], [3.806, 5.04, 23.644], [2.119, 7.624, 18.354], [2.052, 2.636, 21.634], [0.312, 5.036, 23.649], [9.054, 7.89, 21.633], [5.561, 0.114, 21.822], [0.769, 5.434, 17.61], [3.827, 6.444, 20.005], [1.019, 2.204, 17.432], [0.836, 7.299, 16.68], [7.505, 1.082, 11.66], [3.48, 1.915, 16.332], [5.561, 9.142, 23.211], [5.554, 2.64, 21.631], [9.721, 7.15, 13.482], [7.307, 5.041, 23.648], [9.073, 1.331, 19.053], [9.395, 9.3, 14.699], [0.302, 2.594, 23.589], [9.056, 3.891, 23.223], [5.469, 7.545, 19.425], [5.56, 5.361, 21.829], [9.277, 0.577, 17.252], [7.309, 6.48, 22.119], [5.284, 7.971, 14.679], [3.728, 9.799, 16.118], [2.062, 9.139, 23.212], [0.312, 6.474, 22.116], [2.092, 2.095, 19.339], [0.308, 1.456, 20.025], [2.068, 7.886, 21.627], [7.301, 2.598, 23.592], [3.816, 7.847, 23.584], [9.06, 5.364, 21.836], [2.112, 9.098, 19.704], [3.808, 1.228, 22.111], [2.016, 5.748, 19.315], [0.245, 6.393, 20.05], [0.665, 9.313, 16.523], [0.132, 9.226, 19.658], [0.317, 7.845, 23.583], [4.045, 4.723, 14.738], [2.06, 5.358, 21.826], [9.06, 9.143, 23.216], [4.274, 9.229, 19.606], [2.232, 0.173, 18.481], [0.31, 10.286, 23.642], [0.033, 3.78, 16.682], [5.623, 0.775, 12.102], [3.868, 1.425, 20.013], [2.057, 0.11, 21.823], [0.308, 1.226, 22.116], [2.058, 3.89, 23.219], [5.179, 2.566, 11.505], [5.561, 7.889, 21.627], [0.078, 6.47, 15.077], [4.276, 0.841, 13.742], [9.12, 3.182, 18.345], [6.124, 4.12, 11.48], [7.307, 8.955, 16.105], [7.189, 3.929, 17.868], [1.66, 0.702, 14.536], [5.648, 0.831, 17.458], [1.362, 3.985, 15.252], [9.063, 9.378, 16.63], [9.44, 7.66, 17.486], [4.131, 8.026, 16.058], [7.824, 2.784, 14.327], [2.401, 5.265, 14.531], [5.01, 7.368, 17.478], [2.573, 3.944, 19.007], [4.87, 1.074, 15.803], [7.333, 6.724, 19.884], [7.757, 7.251, 13.992], [5.182, 4.476, 16.422], [2.227, 1.432, 12.101], [8.873, 3.646, 15.538]]}, "run_times": ["melt and quench of 2 cells with the learned potential PET-MAD, 64 runs (166 atoms): 3,304 to 5,383 s each on 4 vCPUs (AMD EPYC, Intel Xeon).", "r²SCAN relaxation, 123 runs (166 atoms): 114 to 1,283 s each on 16 vCPUs (AMD EPYC, Intel Xeon).", "HSE06 single point, 4 runs (166 atoms): 434 to 530 s each on 16 vCPUs (AMD EPYC)."]}